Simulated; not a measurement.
{"title": "Electromigration barriers: the Si adatom on Hf2Si(101)", "crystal": {"formula": "Hf2Si", "structure": "CuAl2 type", "space group": "I4/mcm (140)", "r²SCAN conventional cell's edges in Å, and its angles": [6.557, 6.557, 5.171, 90.0, 90.0, 90.0]}, "face": "An ideal cut, bare and relaxed, with no search for a reconstruction or segregation. It has Hf and Si outermost. Of this plane's 3 ideal cuts it's the lowest in r²SCAN, at the exact composition. Those cuts are all between whole layers. A face with only part of its top layer wasn't among them, and can be lower.", "method": "Plane-wave PAW DFT, in a periodic slab of 60 atoms, 8.7 Å thick, with its lowest layers held, about 15 Å of vacuum and a dipole correction, at the perfect crystal's lattice at 0 K, with no spin–orbit coupling or zero-point energy. The learned potential PET-MAD proposed the starting structures, and gives none of the values. Structures and vibrations are r²SCAN's, without spin, with 0.25 eV of Gaussian smearing and k-points about 0.24 Å⁻¹ apart. Energies are single points on an interpolated mesh that is twice as fine, extrapolated from 0.15 eV of smearing to none, each with a search for lower electronic and magnetic states at 0.30 Å⁻¹. PBEsol and RPBE take those structures, scaled to their own volumes of the crystal. The smooth cutoff's middle is 360 eV in r²SCAN and 360 eV in the others. The vibrations of the saddle of hop 4 were run separately, in 5 minutes on an H100, and aren't among its listed runs.", "lab_check": "This method missed its lab check. The main method differed from 11 measured barriers of a metal's own adatom, on faces of Al, Cu, Ir, Rh and W, by 22% on average (9 too high), and gave no value for 1 more. Our limit for passing is 20%. Vacancies, formation energies and compounds' faces are unchecked.", "our_tests": "In r²SCAN, on pure metals, larger slabs moved 47 defects' easiest barriers on average by 5% of their mean size (0.29 eV at most, and 8 by over 10%), their formation energies by 10% (0.22 eV, and 22), and 39 activation energies by 4% (0.28 eV, and 7). Denser k-points moved barriers and activation energies by under 1% on average, and δD's prefactor by up to twofold. Compounds' faces weren't tested so. A search can miss a lower form or route. ", "about": "As this defect travels it carries 1 Si atom with it. A migration barrier is the highest saddle of the lowest route found on which the defect advances without end, over the lowest form that has the same atoms, which needn't lie on that route. How much it carries depends on its number too, so the activation energy adds its formation energy, with atoms taken from or given to the bulk. That is an effective energy at 300 °C, with the chemical potentials that the bulk's single defects set at the exact composition. δD is its number per area in equilibrium, with its vibrations' entropy, times its diffusion coefficient and an atom's volume, on a terrace with no steps or thermal expansion. Neither δD nor the activation energy is given where it forms for under 0.15 eV in this slab, since a face with so cheap a defect wouldn't stay as it was cut. Rates are from classical harmonic transition-state theory, with the forms in equilibrium with each other, and are poor for barriers under about 0.15 eV. All methods use r²SCAN's vibrations of all the free atoms, in which any mode under 0.6 THz counts as that, but for a saddle's unstable one. Diffusion is that of a walk on the listed hops. A hop with no prefactor of its own takes that of r²SCAN's limiting one, and a form with no vibrations of its own takes the entropy of r²SCAN's lowest. The walk's count of parallel paths can be threefold off. The temperatures stand for a working chip, an accelerated test and the hottest step in making its wiring, at zero pressure. The current's force isn't calculated here. Lengths are in Å, volumes in Å³, charges in e and moments in μB. Bader charges are rough, and are left out where the program found their basins unstable.", "search": {"about": "The potential tried the extra atom's hops, alone and in exchange with a neighbour. The defect could have at most two further misplaced atoms or empty sites, within about 5 Å, and no deeper than 1.6 Å. That width left out its displaced neighbours. A second search, from another seed, went on from the first. It sought no saddle over 7 eV. r²SCAN screened the likely hops by single points, and refined the lowest routes by climbing-image elastic bands.", "on the potential": {"forms": 4, "elastic bands": 42}, "in r²SCAN": {"single points": 8, "relaxations": 2, "elastic bands": 5}}, "supercell": [[10.6177, 0.0, 0.0], [2.5187, 10.3146, 0.0], [0.0, 0.0, 24.0]], "top layers of the clean face, in r²SCAN": {"Si": {"mean moment": 0.0}, "Hf": {"mean moment": 0.0}}, "forms, with energies over each method's lowest": [{"form": 1, "energy, eV": {"r²SCAN": 0.0, "PBEsol": 0.0, "RPBE": 0.0}, "in r²SCAN": {"parts": [{"part": "Si adatom", "height over the top": 0.68, "straight beneath": "Hf, 2.7 down", "neighbours": {"Si": "1 at 2.44", "Hf": "1 at 2.67, 1 at 2.70, 2 at 2.83, 1 at 3.09"}}], "structure": {"elements, in order": "Si8Hf16Si13Hf24", "positions": [[0.9011, 0.7075, 6.8789], [2.1605, 1.6964, 8.9091], [2.1605, 5.8648, 6.8789], [3.4199, 6.8537, 8.9091], [6.2099, 0.7075, 6.8789], [7.4693, 1.6964, 8.9091], [7.4693, 5.8648, 6.8789], [8.7287, 6.8537, 8.9091], [3.5555, 1.4855, 6.5], [11.3928, 3.4707, 7.2578], [3.5458, 4.0905, 8.5303], [4.8149, 0.9185, 9.288], [4.8149, 6.6428, 6.5], [12.6521, 8.628, 7.2578], [4.8052, 9.2478, 8.5303], [6.0743, 6.0758, 9.288], [8.8643, 1.4855, 6.5], [6.0839, 3.4707, 7.2578], [8.8546, 4.0905, 8.5303], [10.1237, 0.9185, 9.288], [10.1237, 6.6428, 6.5], [7.3433, 8.628, 7.2578], [10.114, 9.2478, 8.5303], [11.3831, 6.0758, 9.288], [3.4563, 2.7038, 10.9076], [4.739, 3.7229, 12.963], [5.9774, 4.7069, 15.0761], [4.6934, 7.863, 10.96], [5.9684, 8.9028, 12.9998], [7.1907, 9.8869, 15.082], [8.7445, 2.7072, 10.9437], [10.0334, 3.7013, 12.9631], [11.2597, 4.7269, 15.1103], [10.0047, 7.8606, 10.9527], [11.3005, 8.8793, 12.963], [12.5503, 9.8692, 15.0516], [2.0125, 2.8724, 15.9167], [6.1035, 3.4595, 10.5551], [2.0676, 0.301, 11.3092], [4.8407, 0.9659, 12.6276], [2.0453, 2.9512, 13.2167], [2.031, 0.3621, 14.6054], [4.5524, 2.3441, 15.2941], [7.3487, 8.6205, 10.5674], [3.3287, 5.4579, 11.3159], [6.1148, 6.1278, 12.6423], [3.3232, 8.0588, 13.4122], [3.3038, 5.358, 14.6118], [5.8025, 7.4569, 15.2638], [11.3994, 3.4642, 10.5241], [7.373, 0.3022, 11.3178], [10.1442, 0.9561, 12.5961], [7.387, 2.9189, 13.3899], [7.353, 0.2582, 14.5457], [9.9379, 2.278, 15.2768], [12.6691, 8.6173, 10.5643], [8.6357, 5.458, 11.3272], [11.426, 6.1064, 12.633], [8.637, 8.083, 13.4085], [8.6166, 5.4152, 14.5452], [11.1724, 7.4837, 15.2479]]}}}, {"form": 2, "energy, eV": {"r²SCAN": 1.89, "PBEsol": 1.89, "RPBE": 1.68}, "in r²SCAN": {"parts": [{"part": "Si adatom", "height over the top": 1.55, "straight beneath": "no atom", "neighbours": {"Si": "1 at 2.30", "Hf": "1 at 2.67, 1 at 2.83, 1 at 3.04"}}]}}], "hops, with energies likewise": [{"hop": 1, "from form": 1, "to form": 2, "moves": ["Si goes 3.43 Å"], "saddle, eV": {"r²SCAN": 2.38, "PBEsol": 2.31, "RPBE": 2.11}}, {"hop": 2, "from form": 2, "to form": 1, "moves": ["Si goes 3.66 Å"], "saddle, eV": {"r²SCAN": 2.62, "PBEsol": 2.48, "RPBE": 2.33}, "r²SCAN Vineyard prefactor from form 1, THz": 14.0}, {"hop": 3, "from form": 2, "to form": 1, "moves": ["Si goes 2.39 Å, from Si's site to off the sites", "Si goes 2.06 Å, from off the sites to Si's site"], "saddle, eV": {"r²SCAN": 2.84, "PBEsol": 2.81, "RPBE": 2.55}, "r²SCAN Vineyard prefactor from form 1, THz": 100.0}, {"hop": 4, "from form": 2, "to form": 1, "moves": ["Si goes 4.87 Å"], "saddle, eV": {"r²SCAN": 2.92, "PBEsol": 2.86, "RPBE": 2.6}, "r²SCAN Vineyard prefactor from form 1, THz": 40.0}], "directions": {"along [-1-11]": {"the hops in one period of r²SCAN's route, each in some orientation and sense": [2, 1], "limiting hop": {"r²SCAN": 2, "PBEsol": 2, "RPBE": 2}, "migration barrier, eV": {"r²SCAN": 2.62, "PBEsol": 2.48, "RPBE": 2.33, "spread": "0.29 eV, or 12% of their mean size"}, "rates": {"r²SCAN unstable mode, i THz": 4.3, "r²SCAN Vineyard prefactor from form 1, in the fixed cell, THz": 14.0, "log10 of the passages over one such saddle each way, per second, over the number of defects in the lowest form": {"100 °C": {"r²SCAN": -22.2, "PBEsol": -20.3, "RPBE": -18.4, "spread": 3.8}, "300 °C": {"r²SCAN": -9.9, "PBEsol": -8.6, "RPBE": -7.4, "spread": 2.5}, "400 °C": {"r²SCAN": -6.5, "PBEsol": -5.4, "RPBE": -4.3, "spread": 2.2}}}, "log10 of the defect's own diffusion coefficient at 300 °C, in cm²/s": {"r²SCAN": -24.4, "PBEsol": -23.2, "RPBE": -21.9}, "limiting saddle, in r²SCAN": {"moving atoms": [{"element": "Si", "off the straight line": 0.16, "neighbours": {"Hf": "1 at 2.54, 1 at 2.58", "Si": "1 at 2.89, 1 at 3.27"}}], "structure": {"elements, in order": "Si8Hf16Si13Hf24", "positions": [[0.9011, 0.7075, 6.8789], [2.1605, 1.6964, 8.9091], [2.1605, 5.8648, 6.8789], [3.4199, 6.8537, 8.9091], [6.2099, 0.7075, 6.8789], [7.4693, 1.6964, 8.9091], [7.4693, 5.8648, 6.8789], [8.7287, 6.8537, 8.9091], [3.5555, 1.4855, 6.5], [11.3928, 3.4707, 7.2578], [3.5458, 4.0905, 8.5303], [4.8149, 0.9185, 9.288], [4.8149, 6.6428, 6.5], [12.6521, 8.628, 7.2578], [4.8052, 9.2478, 8.5303], [6.0743, 6.0758, 9.288], [8.8643, 1.4855, 6.5], [6.0839, 3.4707, 7.2578], [8.8546, 4.0905, 8.5303], [10.1237, 0.9185, 9.288], [10.1237, 6.6428, 6.5], [7.3433, 8.628, 7.2578], [10.114, 9.2478, 8.5303], [11.3831, 6.0758, 9.288], [3.4304, 2.7038, 10.9545], [4.7443, 3.7201, 12.973], [5.9344, 4.695, 15.0828], [4.6991, 7.8619, 10.934], [6.0024, 8.8715, 12.9635], [7.2199, 9.7732, 15.0627], [8.7432, 2.7048, 10.943], [10.0451, 3.7265, 12.9733], [11.2648, 4.6745, 15.0679], [10.0049, 7.8646, 10.9336], [11.2944, 8.8816, 12.9451], [12.5257, 9.8663, 15.0607], [3.5097, 4.1227, 16.5432], [6.0905, 3.4579, 10.5554], [2.0668, 0.2988, 11.3158], [4.8489, 0.9461, 12.6205], [2.0902, 2.9387, 13.4502], [2.0586, 0.2622, 14.5396], [4.6472, 2.1972, 15.262], [7.3543, 8.6144, 10.5503], [3.3221, 5.4539, 11.2939], [6.1035, 6.1162, 12.6287], [3.3333, 8.1394, 13.3491], [3.3032, 5.5491, 14.4542], [5.7415, 7.4513, 15.2539], [11.4042, 3.4593, 10.5588], [7.3751, 0.2997, 11.3078], [10.1589, 0.9712, 12.6271], [7.3882, 2.931, 13.3988], [7.3627, 0.2506, 14.5267], [9.8387, 2.3099, 15.2554], [12.6622, 8.6188, 10.5409], [8.631, 5.4558, 11.3147], [11.3958, 6.1197, 12.6162], [8.6517, 8.065, 13.3791], [8.6133, 5.4234, 14.5562], [11.1334, 7.4691, 15.225]]}}}, "across [-1-11]": {"the hops in one period of r²SCAN's route, each in some orientation and sense": [3, 2], "limiting hop": {"r²SCAN": 3, "PBEsol": 3, "RPBE": 3}, "migration barrier, eV": {"r²SCAN": 2.84, "PBEsol": 2.81, "RPBE": 2.55, "spread": "0.29 eV, or 11% of their mean size"}, "rates": {"r²SCAN unstable mode, i THz": 4.4, "r²SCAN Vineyard prefactor from form 1, in the fixed cell, THz": 100.0, "log10 of the passages over one such saddle each way, per second, over the number of defects in the lowest form": {"100 °C": {"r²SCAN": -24.3, "PBEsol": -23.9, "RPBE": -20.4, "spread": 3.9}, "300 °C": {"r²SCAN": -10.9, "PBEsol": -10.7, "RPBE": -8.4, "spread": 2.5}, "400 °C": {"r²SCAN": -7.2, "PBEsol": -7.0, "RPBE": -5.1, "spread": 2.1}}}, "log10 of the defect's own diffusion coefficient at 300 °C, in cm²/s": {"r²SCAN": -25.5, "PBEsol": -25.2, "RPBE": -22.9}, "limiting saddle, in r²SCAN": {"moving atoms": [{"element": "Si", "off the straight line": 0.3, "neighbours": {"Si": "1 at 2.31", "Hf": "1 at 2.59, 1 at 2.63, 1 at 2.73"}}, {"element": "Si", "off the straight line": 0.08, "neighbours": {"Si": "1 at 2.31", "Hf": "1 at 2.64, 1 at 2.78, 1 at 2.87"}}], "structure": {"elements, in order": "Si8Hf16Si13Hf24", "positions": [[0.9011, 0.7075, 6.8789], [2.1605, 1.6964, 8.9091], [2.1605, 5.8648, 6.8789], [3.4199, 6.8537, 8.9091], [6.2099, 0.7075, 6.8789], [7.4693, 1.6964, 8.9091], [7.4693, 5.8648, 6.8789], [8.7287, 6.8537, 8.9091], [3.5555, 1.4855, 6.5], [11.3928, 3.4707, 7.2578], [3.5458, 4.0905, 8.5303], [4.8149, 0.9185, 9.288], [4.8149, 6.6428, 6.5], [12.6521, 8.628, 7.2578], [4.8052, 9.2478, 8.5303], [6.0743, 6.0758, 9.288], [8.8643, 1.4855, 6.5], [6.0839, 3.4707, 7.2578], [8.8546, 4.0905, 8.5303], [10.1237, 0.9185, 9.288], [10.1237, 6.6428, 6.5], [7.3433, 8.628, 7.2578], [10.114, 9.2478, 8.5303], [11.3831, 6.0758, 9.288], [3.4425, 2.7068, 10.9487], [4.7012, 3.6752, 12.8987], [6.8583, 4.0013, 15.5239], [4.7099, 7.8463, 10.9801], [5.975, 8.8629, 13.0037], [7.1946, 9.9557, 15.1148], [8.7612, 2.7107, 10.8986], [10.0545, 3.7349, 12.9298], [11.2817, 4.682, 15.0508], [10.0007, 7.8705, 10.9494], [11.2908, 8.9072, 12.9661], [12.5088, 9.9307, 15.0863], [5.0457, 5.0814, 16.4637], [6.1005, 3.4652, 10.5348], [2.0721, 0.2949, 11.3229], [4.8287, 0.9397, 12.6215], [2.0498, 2.9148, 13.356], [2.0413, 0.2886, 14.5561], [4.582, 2.5056, 15.2777], [7.3518, 8.619, 10.5692], [3.326, 5.4643, 11.304], [6.1038, 6.0582, 12.7688], [3.3139, 8.1085, 13.4098], [3.2726, 5.4152, 14.5349], [5.8025, 7.5195, 15.3595], [11.4162, 3.4555, 10.5376], [7.3669, 0.3058, 11.3103], [10.1581, 0.9761, 12.6189], [7.4137, 2.8874, 13.2518], [7.336, 0.3068, 14.551], [9.7475, 2.3745, 15.236], [12.6692, 8.6188, 10.5597], [8.6093, 5.4684, 11.3174], [11.4169, 6.1399, 12.6189], [8.6332, 8.1292, 13.4062], [8.7683, 5.5003, 14.5106], [11.181, 7.4947, 15.2421]]}}}}, "for reference, copper's adatom on (111), calculated alike": {"migration barrier, eV": {"r²SCAN": 0.05, "PBEsol": 0.05, "RPBE": 0.05}, "activation energy, with its formation, eV": {"r²SCAN": 0.94, "PBEsol": 0.99, "RPBE": 0.75}}, "doubts": ["Some of these results are doubtful; see the notes after them."], "notes_on_the_results": {"doubts": ["Some of its structures, but not all, have moments on the slab's held underside, and their magnetism lowers them by up to 0.02 eV in r²SCAN. So that much of its energies' differences may not be the defect's own.", "In r²SCAN the Si adatom on (101) forms for under 0.15 eV, so in equilibrium this face wouldn't stay as it was cut."]}, "run_times": ["r²SCAN relaxation of the crystal, and its stresses in each functional, in the DFT code (6 atoms): 113 s on 16 vCPUs (AMD EPYC).", "r²SCAN relaxation of the clean face in the DFT code (15 atoms): 88 s on 16 vCPUs (Intel Xeon).", "r²SCAN relaxation, 3 runs (60 to 61 atoms): 9 to 12 s each on one H100.", "r²SCAN single point, with a search for lower electronic states, in the DFT code, 7 runs (60 to 61 atoms): 61 to 86 s each on one H100.", "PBEsol single point, with a search for lower electronic states, in the DFT code, 7 runs (60 to 61 atoms): 14 to 23 s each on one H100.", "RPBE single point, with a search for lower electronic states, in the DFT code, 7 runs (60 to 61 atoms): 15 to 23 s each on one H100.", "r²SCAN vibrations in the DFT code (60 atoms): 72 s on one H100.", "search for forms and paths on a learned potential, 2 runs (61 atoms): 476 to 689 s each on 16 vCPUs (AMD EPYC, Intel Xeon).", "r²SCAN single points on proposed structures in the DFT code, 3 runs (61 atoms): 9 to 19 s each on one H100.", "r²SCAN climbing-image elastic band in the DFT code, 5 runs (61 atoms): 26 to 43 s each on one H100.", "r²SCAN vibrations, for some of the atoms, in the DFT code, 9 runs (61 atoms): 85 to 94 s each on one H100."]}